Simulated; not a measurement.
{"formula": "Mg2Cd3TeS4", "space_group": "I-4m2", "property": "lattice thermal conductivity", "of": {"temperature_K": 600}, "method": {"name": "the phonons' Boltzmann equation with three-phonon, four-phonon and isotope scattering, and wave-like tunnelling between branches, on forces from r²SCAN+rVV10", "program": "The DFT code, phono3py 4.13 and FourPhonon 1.3, with our own scripts for the force constants", "known_error": "In our tests near 300 K, some in PBEsol, crystals that were too anharmonic for this method or had imaginary modes came out at 0.3 to 4 times the measured value."}, "notes": ["Mg and Cd are ordered here on sites with like surroundings, over which a real sample may mix them at random. The conductivity is the ordered model's. Scattering by disorder is left out, so the disordered alloy's may be several times lower, above all where it mixes unlike masses.", "An element's sites are numbered in the order in which the structure lists them.", "Wavevectors q are in the reciprocal axes of the conventional cell.", "The values leave out spin–orbit coupling.", "The remaining notes are on the crystal's structure and ground state.", "The gap in r²SCAN+rVV10 is typically 20 to 30% too narrow, by our tests."], "caution": "Some of these results are doubtful; see the notes after them.", "values": {"conductivity_W_per_m_K": null}, "structure": {"cell": {"a": 4.211, "c": 28.906}, "sites": [["Mg", "4e", 0, 0, 0.4066], ["Cd", "2a", 0, 0, 0], ["Cd", "4e", 0, 0, 0.1875], ["Te", "2c", 0, 0.5, 0.25], ["S", "4f", 0, 0.5, 0.0495], ["S", "4f", 0, 0.5, 0.6375]], "relaxed_in": "r²SCAN+rVV10", "starting_structure": "a calculated one, made by putting other elements into a structure from the Materials Project or the Crystallography Open Database and relaxing it with the learned potential PET-OMat"}, "ground_state": {"method": "r²SCAN+rVV10", "program": "dft", "energy_above_hull_meV_per_atom": 51, "magnetic_order": "none"}, "notes_on_the_results": {"notes": ["The conductivity isn't settled, since in displacements as large as thermal motion's at 600 K the cubic forces are 32.2% of the harmonic ones, and we trust force constants of the lattice at rest only up to 30%. Its phonons' widths are on average 4.6% of their frequencies. The fitted force constants give no imaginary phonon.", "The solution itself came to 1.80 W/(m K), as a mean over directions. That and the figures below may be far off, and count as no values. In our tests, crystals that were too anharmonic mostly came out at 0.4 to 0.9 times their measured conductivities, but CuI at 4 times. The force constants were fitted to the forces in 128 randomly displaced supercells, with Born charges found by perturbation theory with r²SCAN.", "By direction, the solution came to 2.25 W/(m K) in the plane of a and b, and 0.91 along c.", "The heat capacity is 1.58 MJ/(m³ K). In displacements as large as classical thermal motion's, the cubic forces are 32% of the harmonic ones. The strongest bonds set that figure, which says little of a loosely held atom. Over all the modes, most of which carry little heat, the phonons' widths are on average 4.6% of their frequencies, and would be 3.0% without four-phonon scattering. Four-phonon collisions make 31% of the scattering of those that carry the heat.", "Half of the heat is carried by phonons below 37 cm⁻¹, and nine tenths below 136, in a spectrum that reaches 378 and whose widest gap runs from 226 to 248. Half is carried by free paths of over 12 nm, in modes that hold 2.0% of the heat capacity. Half is carried by phonons that are faster than 1.9 km/s, and half by those that live longer than 6.7 ps. These medians follow whichever modes still carry the heat, so more scattering can raise them. Those figures are of the mean over directions. In the worst one, half of the heat is carried by modes that hold 0.04% of the heat capacity, and the carriers' velocities have a median component that way of 1.8 km/s, and their lifetimes a median of 70 ps. In the best, those are 1.6%, 1.5 km/s and 5.2 ps.", "By frequency, in steps of 20 cm⁻¹ from zero, the shares of the heat are 27, 26, 12, 6, 4, 10, 5, 2, 2 and 2%, with 4% above 200. By branch, counted from the lowest at each wavevector, the first 6 carry 23, 21, 8, 4, 5 and 4%, and the other 24 together 35%.", "These are the 8 modes with the largest shares of the heat on this mesh of 1,014 wavevectors, each with its number of equivalent wavevectors, its frequency, speed and lifetime, and their joint share: branch 2 at q = (1/13, 0, 0), ×4, 15 cm⁻¹, 2.5 km/s, 73 ps, 3.9%; branch 1 at q = (1/13, 0, 1/3), ×8, 12 cm⁻¹, 2.0 km/s, 70 ps, 3.7%; branch 3 at q = (0, 0, 1/3), ×2, 15 cm⁻¹, 3.8 km/s, 110 ps, 3.3%; branch 2 at q = (1/13, 0, 1/3), ×8, 13 cm⁻¹, 1.7 km/s, 71 ps, 2.6%; branch 2 at q = (1/13, 1/13, 1/3), ×8, 23 cm⁻¹, 2.1 km/s, 35 ps, 1.8%; branch 2 at q = (0, 0, 1/3), ×2, 9 cm⁻¹, 2.2 km/s, 170 ps, 1.8%; branch 1 at q = (0, 0, 1/3), ×2, 9 cm⁻¹, 2.2 km/s, 170 ps, 1.8%; branch 2 at q = (1/13, 1/13, 0), ×4, 20 cm⁻¹, 2.0 km/s, 64 ps, 1.7%. The modes nearest Γ also stand for the longer waves that the mesh misses, so their shares, and those of the lowest frequencies, depend on the mesh. The four-phonon rates are sampled at random, so the lifetime and share of a mode that is scattered mostly that way can be far off.", "It would be 52% higher without four-phonon scattering, 1% higher with one isotope of each element, and 3% lower by relaxation times, which treat every collision as resisting the flow. Tunnelling between modes gives 9% of it, or 0.16 W/(m K), which is left out of the shares of the heat above. Our own correction for the longest sound waves, which phono3py's mesh samples poorly, gives 8% of the conductivity. In grains of 100 nm, whose walls scatter every phonon, it is 1.38 W/(m K), or 77% as much. Of the heat in those grains, tunnelling aside, half is carried below 55 cm⁻¹ and nine tenths below 160, and the lowest three branches carry 39%. With the bulk crystal's tunnelling, the conductivity within such a grain is 1.83 W/(m K) along a, 1.83 along b and 0.49 along c. Tunnelling isn't calculated again for the mean values without four-phonon scattering, with one isotope of each element and in grains, but is held at 0.16 W/(m K).", "By the fitted force constants, the lowest optical mode at Γ is 30 cm⁻¹, moving the atoms mostly perpendicular to c, with 65% of its kinetic energy on Cd (62% on Cd2) and 24% on Te; and the lowest mode of the waves that double the cell, at the zone-boundary point q = (0, 0, 1), is 21 cm⁻¹, moving the atoms mostly perpendicular to c, with 54% of its kinetic energy on Cd (40% on Cd2 and 14% on Cd1), 31% on Te and 11% on S. Under 40 cm⁻¹ the fit can be off by tens of cm⁻¹, and can hide a weak instability.", "At 600 K its phonons are strongly damped. Heat then also shifts their frequencies, which is left out, and can change the value by a third or more.", "A separate calculation of its harmonic spectrum, by frozen waves, found no imaginary mode at its own wavevectors."]}, "run_times": {"this_property": ["Drawing of randomly displaced supercells: 1 s on 4 vCPUs (AMD EPYC).", "r²SCAN+rVV10 single point, 130 runs: from 9 s (50 atoms, 4 k-points) to 52 s (50 atoms, 2×2×2 k-mesh) on 16 vCPUs, summing to 33 min.", "r²SCAN+rVV10 single point, 2 runs (40 atoms, 4 k-points): 21 to 23 s each on 4 vCPUs (AMD EPYC).", "r²SCAN DFPT permittivity and Born charges with their ground state (10 atoms, 128 k-points, further k-points of its own for the field's response): 3.4 min on 4 vCPUs (Intel Xeon Platinum 8488C).", "phono3py and FourPhonon, phonon Boltzmann transport with three-phonon scattering and randomly sampled four-phonon processes, after a fit of force constants to given forces (10 atoms, 1,014 three-phonon q-points): 4.2 min on 16 vCPUs (Intel Xeon).", "Together these used 10 vCPU-hours."]}}